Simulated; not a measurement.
{"formula": "Y2O3", "space_group": "C2/m", "property": "surface energy and band edges", "of": {"face": "(0 1 0)", "termination": "Y2O3, with Y2O3 at 1.75 Å beneath it as cut"}, "method": {"name": "r²SCAN on a slab, with HSE06 for the band edges that are marked so", "program": "dft", "known_error": "In our tests on ten faces, ionisation energies were on average 0.4 eV off in HSE06 and 0.8 in r²SCAN, and up to 1.1 and 1.7 too low (MgO), and seven faces' affinities 0.3 and 0.4 eV off on average, and up to 0.9 and 1.2; the surface energy is untested."}, "notes": ["The band edges are the crystal's own, and leave out the face's states in the gap.", "The cut breaks 20.3 Y–O (2.20 to 2.47 Å) bonds per nm², for the two new faces together.", "The slab is bare and stoichiometric. A learned potential (PET-OMat) chose its cut and starting positions, from which r²SCAN relaxed it, with its middle held. A reconstruction may have been missed.", "The remaining notes are on the crystal's structure and ground state.", "A real form can lie above another if it is made at high pressure or temperature. DFT can also misrank two forms, as r²SCAN puts rutile above anatase, and hcp Co above bcc.", "The gap in r²SCAN is typically 20 to 30% too narrow, by our tests."], "caution": "Some of these results are doubtful; see the notes after them.", "values": {"surface_energy_J_per_m2": 1.62, "ionisation_energy_eV": 4.96, "electron_affinity_eV": 0.37, "ionisation_energy_hse06_eV": 5.62, "electron_affinity_hse06_eV": 0.01, "gap_at_face_eV": 3.48, "filled_surface_states_above_valence_top_eV": 0.24, "empty_surface_states_below_conduction_bottom_eV": 0.87, "tensile_surface_stress_averaged_over_directions_N_per_m": 0.3, "outer_atoms_move_out_from_slab_middle_A": {"Y": -0.12, "O": {"least": -0.31, "greatest": 0.23}}}, "measured": ["Measured on Y2O3 (Ia-3): electron affinity 1.84 eV.", "Measured on Y2O3 (monoclinic, C2/m): mean surface energy 2.78 J/m² (surface enthalpy)."], "structure": {"cell": {"a": 13.947, "b": 3.489, "c": 8.613, "beta": 100.2}, "sites": [["Y", "4i", 0.1353, 0, 0.4875], ["Y", "4i", 0.1906, 0, 0.137], ["Y", "4i", 0.4671, 0, 0.1866], ["O", "2a", 0, 0, 0], ["O", "4i", 0.0291, 0, 0.6569], ["O", "4i", 0.2934, 0, 0.3767], ["O", "4i", 0.3254, 0, 0.0302], ["O", "4i", 0.3724, 0, 0.7177]], "relaxed_in": "r²SCAN", "starting_structure": "a calculated one from the Materials Project", "slab": {"atoms": 135, "thickness_A": 15.7, "surface_cell": {"a": 8.61, "b": 13.95, "gamma": 79.8}}}, "ground_state": {"method": "r²SCAN", "program": "dft", "energy_above_hull_meV_per_atom": 34, "magnetic_order": "none"}, "notes_on_the_results": {"notes": ["The lowest of the face's empty states lies only 1.25 eV under the vacuum level, and so may reach well outside the face.", "The remaining notes are on the crystal's structure and ground state.", "The crystal lies 34 meV per atom above another structure of this formula, a measured one (COD 1513300) in space group Ia-3."]}, "run_times": {"this_property": ["The learned potential PET-OMat, first guess at the structure, which DFT may not use (15 atoms): 14 s on 4 vCPUs (Intel Xeon).", "The learned potential PET-OMat, screening and relaxations of candidate slabs, 3 runs (at most 128 atoms): from 47 s (1 face) to 9.7 min (16 faces) on 16 vCPUs (AMD EPYC), summing to 12 min.", "r²SCAN relaxation in a fixed cell, 8 runs (cell with vacuum): from 8 s (30 atoms, 10 k-points, 5 steps) to 85 s (135 atoms, 4 k-points, 5 steps) on 16 vCPUs (AMD EPYC), summing to 4.2 min.", "r²SCAN single point, 7 runs: from 9 s (15 atoms, 60 k-points) to 30 s (30 atoms, 18 k-points, cell with vacuum) on 4 vCPUs (AMD EPYC), summing to 2.0 min.", "r²SCAN single point, 10 runs: from 6 s (30 atoms, 36 k-points) to 50 s (135 atoms, 6 k-points, cell with vacuum) on 16 vCPUs (AMD EPYC), summing to 3.5 min.", "r²SCAN single point with band energies, 4 runs (cell with vacuum): from 21 s (45 atoms, 12 k-points, bands at 25 k-points) to 1.9 min (135 atoms, 6 k-points, bands at 17 k-points) on 16 vCPUs (AMD EPYC), summing to 4.0 min.", "r²SCAN single point with band energies, 2 runs (15 atoms, 36 k-points, bands at 1 k-point): 6 to 7 s each on 4 vCPUs (AMD EPYC).", "HSE06 single point with band energies (15 atoms, 36 k-points, bands at 3 k-points): 24 s on 16 vCPUs (Intel Xeon).", "HSE06 single point, 4 runs (cell with vacuum): from 3.4 min (30 atoms, 8 k-points) to 50 min (60 atoms, 4 k-points) on 16 vCPUs (AMD EPYC), summing to 82 min.", "Together these used 29 vCPU-hours.", "These runs were for 4 cuts of its faces together."]}}